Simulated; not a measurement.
{"formula": "Rb2Y2PaTe6", "space_group": "C2/m", "property": "effective masses", "method": {"name": "r²SCAN+rVV10 without spin–orbit coupling or phonons, as the bare bands' conductivity masses, averaged over each edge's carriers at 300 K", "program": "The DFT code and BoltzTraP2 26.3.1", "known_error": "We have no test on magnets or on bands as narrow as its holes', whose masses depend strongly on the functional, and whose real carriers often hop as small polarons."}, "notes": ["A carrier's mass is the harmonic mean over directions.", "The distance to the next band is the least at one k-point, among the states within 0.1 eV of the edge.", "A density-of-states mass is that of one band with both spins which would hold as many carriers.", "The moments are held in their order, which a real crystal may have lost at 300 K. Another order, even of nearly the same energy, can halve or double a heavy mass.", "Values are capped at 50 mₑ. A heavier mass is only rough, and the interpolation's noise can make it far too light.", "In reality an actinide's 5f bands are much changed by spin–orbit coupling and by correlation, which are left out, so the figures for any edge that is made of them are only a rough guide.", "Coordinates of k are in the reciprocal axes of the conventional cell.", "The remaining notes are on the crystal's structure and ground state.", "Few compounds of Pa have been made, so a missing competing phase is likelier than usual.", "A partly filled 5f shell has several states in r²SCAN, and a calculation can end in one that is up to 0.1 eV per atom above the lowest, with another gap and another ranking of the magnetic orders.", "With moments on an open 5f shell, the gap in r²SCAN+rVV10 was typically one to two thirds of HSE06's in our tests, both without spin–orbit coupling, which may narrow them.", "With spin–orbit coupling a gap in r²SCAN+rVV10 is usually too narrow, so it needn't be nearer the real one than the gap without.", "r²SCAN+rVV10 can choose the wrong magnetic order, or give one to a crystal that really has none."], "caution": "Some of these results are doubtful; see the notes after them.", "values": {"electron_mass_mₑ": 2.7, "electron_masses_by_direction_mₑ": {"along a": 1.9, "along b": 2.3, "normal to the ab plane": 7.0}, "electron_density_of_states_mass_mₑ": 4.2, "effective_density_of_conduction_states_at_300_K_per_cm3": 2.2e+20, "conduction_bottom_at": "zone-boundary point k = (0.5, 0.5, −0.5)", "distance_to_the_next_conduction_band_of_its_spin_eV": 0.0, "distance_to_the_conduction_bottom_of_the_other_spin_eV": 0.1, "hole_mass_mₑ": "over 50", "hole_masses_by_direction_mₑ": {"along a": "over 50", "along b": "over 50", "normal to the ab plane": "over 50"}, "hole_density_of_states_mass_mₑ": 16, "effective_density_of_valence_states_at_300_K_per_cm3": 1.5e+21, "valence_top_at": "Γ", "distance_to_the_next_valence_band_of_its_spin_eV": 1.0, "distance_to_the_valence_top_of_the_other_spin_eV": 0.88}, "structure": {"cell": {"a": 7.673, "b": 13.297, "c": 8.985, "beta": 106.62}, "sites": [["Rb", "4g", 0, 0.1664, 0], ["Y", "4h", 0, 0.3325, 0.5], ["Pa", "2c", 0, 0, 0.5], ["Te", "4i", 0.2683, 0, 0.2989], ["Te", "8j", 0.2356, 0.1655, 0.7023]], "relaxed_in": "r²SCAN+rVV10", "starting_structure": "a calculated one from the Alexandria database"}, "ground_state": {"method": "r²SCAN+rVV10", "program": "dft", "energy_above_hull_meV_per_atom": 8, "magnetic_order": "ferromagnetic", "kind_of_order_is_decided_in_this_method": false}, "notes_on_the_results": {"notes": ["The conduction band comes within 0.02 eV of its bottom at the zone-boundary point k = (0, 1, 0) too.", "The valence band comes within 0.02 eV of its top at the zone-boundary point k = (0, 1, 0) too.", "Holes, whose edge lies at Γ: 120 mₑ along a, 170 along b and 1900 normal to the ab plane, with a harmonic mean of 200. Their band comes within 0.02 eV of that edge at the zone-boundary point k = (0, 1, 0), where the gap counts as direct. Their density-of-states mass, that of one band with both spins which would hold as many carriers as all their valleys do, is 15.6 mₑ. At the edge's own wavevector, the next band of its spin lies 1.00 eV lower. Among the states within 0.1 eV of the edge, that vertical distance is no smaller. The other spin's edge lies about 0.88 eV lower.", "HSE06 puts a band edge in another valley, so the masses may differ from these.", "HSE06 puts the valence top in the other spin, so the holes' masses may differ from these.", "The gap of these bands, 0.82 eV, is well under HSE06's, 2.01, so their edges may be other states than the real ones, or have other shapes.", "The remaining notes are on the crystal's structure and ground state.", "The ground state's moments on protactinium are the spins alone, without the orbital moments that spin–orbit coupling brings. The real moments on protactinium, and their order, may be quite different, or they may vanish.", "The magnetic order is undecided, since the lowest states are too close to rank with confidence. The spins lie 7.7 Å or more apart and hardly couple, so they would be paramagnetic at all but the lowest temperatures."]}, "run_times": {"this_property": ["r²SCAN+rVV10 single point with band energies, 7 runs (11 atoms, 100 k-points, spin-polarised): from 10 s (bands at 1 k-point) to 1.8 min (bands at 320 k-points) on 16 vCPUs, summing to 6.0 min.", "BoltzTraP2, band interpolation and Boltzmann transport (11 atoms, 10 bands, 589 irreducible k-points): 17 s on 4 vCPUs (AMD EPYC).", "Together these used 98 vCPU-minutes."]}}